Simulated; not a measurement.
{"formula": "InAl2CrS6", "space_group": "C2/c", "property": "band gap and magnetic moments under pressure", "method": {"name": "r²SCAN, from cells of slightly less and more volume with the shape and atoms relaxed, at 0 K", "program": "dft", "known_error": "In our tests of r²SCAN on nine mostly stiff crystals without moments, the gap's dE/d ln V was on average 1.0 eV from the measured one and its dE/dP 7 meV per GPa, though a soft crystal's error per GPa can be many times that, and those tests say nothing of a magnet's slopes."}, "notes": ["The remaining notes are on the crystal's structure and ground state.", "r²SCAN can choose the wrong magnetic order, or give one to a crystal that really has none."], "caution": "The crystal's structure or ground state is in some doubt; see the notes after the results.", "values": {"gap_slope_with_pressure_meV_per_GPa": 40.2, "gap_slope_with_log_volume_eV": -3.18, "least_direct_gap_slope_with_log_volume_eV": -2.29, "log_moment_slope_with_log_volume": 0.37, "hydrostatic_bulk_modulus_GPa": 79.1}, "structure": {"cell": {"a": 11.897, "b": 10.916, "c": 6.349, "beta": 101.59}, "sites": [["In", "4e", 0, 0.2294, 0.25], ["Al", "8f", 0.1922, 0.0933, 0.8007], ["Cr", "4e", 0, 0.5888, 0.25], ["S", "8f", 0.1096, 0.4198, 0.1169], ["S", "8f", 0.1253, 0.2649, 0.6251], ["S", "8f", 0.1334, 0.0753, 0.1112]], "relaxed_in": "r²SCAN", "starting_structure": "a calculated one from the Alexandria database"}, "ground_state": {"method": "r²SCAN", "program": "dft", "energy_above_hull_meV_per_atom": 45, "band_gap_eV": 1.39, "magnetic_order": "ferromagnetic", "kind_of_order_is_decided_in_this_method": false}, "notes_on_the_results": {"notes": ["With 2% less and more volume (steps of 0.02 in ln V), and the shape and atoms relaxed, in the same magnetic order, the pressure changes by +1.65 and −1.52 GPa, which is a bulk modulus of 79.1 GPa. Each 1% of volume changes a by 0.38%, b by 0.33% and c by 0.30%, and the angles too.", "The r²SCAN gap changes by +63 meV when squeezed and by −64 meV when stretched, so dE/d ln V is −3.18 eV and dE/dP is 40.2 meV per GPa.", "The least direct gap changes by +45 meV when squeezed and by −46 meV when stretched, so its dE/d ln V is −2.29 eV and its dE/dP is 28.9 meV per GPa.", "The integral of the spin density's size, which is 0.36 μB per atom, changes by −0.71% when squeezed and by +0.76% when stretched, so d ln m/d ln V is 0.37. The net moment doesn't change.", "The remaining notes are on the crystal's structure and ground state.", "The magnetic order is undecided, since the lowest states are too close to rank with confidence.", "The gap depends on the order: in r²SCAN and on the same k-points, another state, with opposed spins and no net moment, has a gap that is 0.07 eV wider.", "Without a U, the gap in r²SCAN of a compound with moments on an open d shell can be several times too narrow."]}, "run_times": {"this_property": ["r²SCAN relaxation in a fixed cell, 7 runs (20 atoms, 108 k-points, spin-polarised): from 19 s (1 step) to 51 s (5 steps) on 16 vCPUs (AMD EPYC), summing to 4.3 min.", "r²SCAN single point with band energies, 3 runs (20 atoms, 108 k-points, bands at 33 k-points, spin-polarised): 18 to 22 s each on 16 vCPUs (AMD EPYC), summing to 62 s.", "Together these used 85 vCPU-minutes."]}}